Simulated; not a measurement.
{"fragment": "O2", "formula": "O2", "face": "Pt(111)", "about": "Part of a network of reactions for the thermal atomic layer deposition of Pt on itself. The slab was cut from the crystal at rev-vdW-DF2's lattice (a = 3.954 Å), and is 6.8 Å thick, with its lowest 50% of atoms held. In rev-vdW-DF2's tests of this slab with Cl, CO and an adatom, a finer k-mesh than the energies' moved an energy of adsorption by up to 0.02 eV (1.5%), a wider cell (where the site was the same) by 0.03 eV (1.7%), and more held layers by 0.04 eV (2.7%), where the percentages are of those energies' mean size.", "method": "Plane-wave PAW DFT. rev-vdW-DF2 made the structures and vibrations, from starts that learned potentials proposed, and r²SCAN+rVV10, optB88-vdW and RPBE are single points on those structures. optB88-vdW is close kin to rev-vdW-DF2, so their agreement shows little, and RPBE has no dispersion, so it binds large fragments too weakly. A star marks what is adsorbed. Each fragment is alone in its cell on a clean face, where a film that grows is crowded and rough. Energies are electronic, with no zero-point energy unless they say so. The slab is Pt76, with its lowest 38 atoms held, in a cell of 1.29 nm² by 22.5 Å, with a dipole correction. Its k-mesh is 2×2 shifted for structures and 3×3 shifted for energies, which are extrapolated from a Gaussian smearing of 0.2 eV. Each energy had a search for lower electronic states. rev-vdW-DF2's also tested for a magnet, and the other methods have spin only where it found one. Free molecules and solids were relaxed in rev-vdW-DF2 too, in cells and meshes of their own, and each method has one cutoff for them and the slab. Atoms count as bonded within 1.22 times the sum of their covalent radii plus 0.1 Å, and hollows of different stacking aren't told apart. Wavenumbers are with the slab held still, so by the reduced mass the stretch of a bond to one of its atoms is too low, by up to about half where that atom is much the lighter.", "search": "The learned potential PET-MAD relaxed 40 starts, which were made by bringing the free molecule down onto the face, and as that could put its centre on the slab, 24 more that were docked. It then tried 16 changes to the lowest. Another learned potential relaxed 48 more starts. DFT relaxed 2 of the proposed structures.", "known_errors": ["Against 9 binding energies of H, O and small molecules on Ru, Rh and Ir, derived from measurements, the mean absolute error was 0.33 eV (29% of the mean size) in rev-vdW-DF2, 0.49 (43%) in r²SCAN+rVV10, 0.33 (29%) in optB88-vdW and 0.29 (25%) in RPBE. In rev-vdW-DF2, all of them were too strong. RPBE's error is mostly that of NH₃ and two alkanes, which it binds too weakly or not at all. In rev-vdW-DF2, 7 differences between them of over 0.2 eV (0.61 on average) were 25% off, and 100% had the right sign. So rev-vdW-DF2 missed our pass mark (0.2 eV and 25%, with differences under 50% off and 85% right in sign). Trends between faces are barely tested. No measured case had a halogen, a precursor or a large ligand, or was on Mo or a compound.", "A random 75 early fragments were searched again, about three times as hard and from another seed. In rev-vdW-DF2 that found a state over 0.1 eV lower (3% of a mean formation energy) in 6 of them, by at most 0.8 eV. The larger ones among them had had about 50 to 65 starts on PET-MAD, where later ones have 112."], "adsorption_energy_eV": {"reaction": "O2(g) → O2*", "unpaired_electrons_in_the_gas": 2, "rev-vdW-DF2": -0.86, "r²SCAN+rVV10": -0.94, "optB88-vdW": -0.85, "RPBE": -0.02, "range": "0.92 eV, 138% of their mean size (0.09 eV without RPBE)", "signs": "too near zero to tell"}, "formation_energy_eV": {"reaction": "2 H2O(g) → O2* + 2 H2(g)", "rev-vdW-DF2": 3.99, "r²SCAN+rVV10": 4.03, "optB88-vdW": 3.92, "RPBE": 4.7, "range": "0.78 eV, 19% of their mean size (0.11 eV without RPBE)", "signs": "agree"}, "desorption": {"about": "Whole, by detailed balance with an ideal gas, assuming that every collision sticks with no barrier, on 15 sites a nm². It may react sooner. The adsorbate's atoms vibrate harmonically on a rigid slab, with imaginary modes and those under 50 cm⁻¹ raised to that, which understates the entropy of what is loosely bound.", "°C": [200, 300, 400], "rev-vdW-DF2_zero_point_change_on_adsorbing_eV": 0.05, "free_energy_of_adsorption_at_10_Pa_eV": {"rev-vdW-DF2": [0.37, 0.62, 0.87], "r²SCAN+rVV10": [0.3, 0.55, 0.8], "optB88-vdW": [0.39, 0.64, 0.89]}, "log10_rate_constant_per_s": {"rev-vdW-DF2": [8.1, 9.6, 10.6], "r²SCAN+rVV10": [7.3, 8.9, 10.1], "optB88-vdW": [8.3, 9.8, 10.7], "range": [1.0, 0.9, 0.6]}, "unbound_at_this_structure_or_too_weakly_bound_for_a_rate_in": ["RPBE"]}, "in_rev-vdW-DF2": {"bonded": "O to 2 Pt; O to 1 Pt", "bonds_to_the_slab_Å": {"O1–Pt(s)": [2.15, 2.15], "O2–Pt(s)": [2.01]}, "own_bonds_Å": {"O1–O2": 1.4}, "bader_charge_e": -0.64, "bader_charges_e": {"O1": -0.34, "O2": -0.3}, "work_function_eV": {"clean": 5.95, "with_it": 6.04}, "d_band_centre_of_the_bonded_atoms_when_clean_eV": -2.18, "largest_move_of_a_slab_atom_Å": 0.18, "wavenumbers_cm-1": "156 236 322 360 491 755", "poses_and_their_eV_above_it_on_the_structures_mesh": [["O to 2 Pt; O to 1 Pt", 0.0], ["O to 1 Pt (×2)", 0.01]], "structure_Å": "O1 0.00 0.00 1.57; O2 -0.54 -1.26 1.84; Pt(s) -1.16 0.96 0.03; Pt(s) 1.50 -0.19 0.03; Pt(s) -0.90 -2.10 0.05"}, "run_times": ["a search for a fragment's poses with the learned potential PET-MAD (78 atoms): 254 s on 16 vCPUs (AMD EPYC).", "relaxations with a learned potential, and not DFT (78 atoms): 4 s on one shared H100.", "rev-vdW-DF2 relaxation of a slab, 3 runs (76 to 78 atoms): 85 to 289 s each on 16 vCPUs (AMD EPYC, Intel Xeon).", "rev-vdW-DF2 single point on a slab, with a search for lower electronic states, 4 runs (76 to 78 atoms): 46 to 598 s each on 16 vCPUs (AMD EPYC, Intel Xeon).", "r²SCAN+rVV10 single point on a slab, with a search for lower electronic states, 2 runs (76 to 78 atoms): 208 to 216 s each on 16 vCPUs (AMD EPYC).", "optB88-vdW single point on a slab, with a search for lower electronic states, 2 runs (76 to 78 atoms): 63 to 71 s each on 16 vCPUs (AMD EPYC).", "RPBE single point on a slab, with a search for lower electronic states, 2 runs (76 to 78 atoms): 78 to 87 s each on 16 vCPUs (AMD EPYC, Intel Xeon).", "rev-vdW-DF2 force constants of an adsorbate by finite differences in the DFT code (78 atoms): 341 s on 16 vCPUs (Intel Xeon)."]}